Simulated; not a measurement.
{"formula": "Cs2Zn3GeP4", "space_group": "C222", "property": "effective masses", "method": {"name": "r²SCAN+rVV10 without spin–orbit coupling or phonons, as the bare bands' conductivity masses, averaged over each edge's carriers at 300 K", "program": "The DFT code and BoltzTraP2 26.3.1"}, "notes": ["A carrier's mass is the harmonic mean over directions.", "The distance to the next band is the least at one k-point, among the states within 0.1 eV of the edge."], "caution": "Some of these results are doubtful; see the notes after them.", "structure": {"cell": {"a": 5.67, "b": 14.804, "c": 5.663}, "sites": [["Cs", "4k", 0.25, 0.25, 0.2442], ["Zn", "2a", 0, 0, 0], ["Zn", "2b", 0, 0.5, 0], ["Zn", "2c", 0.5, 0, 0.5], ["Ge", "2d", 0, 0, 0.5], ["P", "8l", 0.2399, 0.0953, 0.7394]], "relaxed_in": "r²SCAN+rVV10", "starting_structure": "a calculated one, made by putting other elements into a structure from the Materials Project or the Crystallography Open Database and relaxing it with the learned potential PET-OMat"}, "values": {"electron_mass_mₑ": 0.28, "electron_masses_by_direction_mₑ": {"along c": 0.19, "along a": 0.19, "along b": 5.1}, "electron_density_of_states_mass_mₑ": 0.52, "effective_density_of_conduction_states_at_300_K_per_cm3": 9.4e+18, "conduction_bottom_at": "Γ", "distance_to_the_next_conduction_band_eV": 1.23, "hole_mass_mₑ": 0.62, "hole_masses_by_direction_mₑ": {"along c": 0.43, "along a": 0.46, "along b": 2.7}, "hole_density_of_states_mass_mₑ": 1.5, "effective_density_of_valence_states_at_300_K_per_cm3": 4.5e+19, "valence_top_at": "Γ", "distance_to_the_next_valence_band_eV": 0.0}, "ground_state": {"method": "r²SCAN+rVV10", "program": "dft", "energy_above_hull_meV_per_atom": 9, "magnetic_order": "none"}, "notes_on_the_results": {"notes": ["The gap of these bands, 0.22 eV, is well under HSE06's with spin–orbit coupling, 0.70, so a light band's mass is probably too light.", "The remaining notes are on the crystal's structure and ground state.", "In r²SCAN+rVV10, a gap as narrow as this crystal's is often half the real one, or less."], "on_the_method": {"known_error": "These bands' gap is far from HSE06's, which our tests don't cover, and a light band's mass can then be off by a factor of two or more."}}, "run_times": {"this_property": ["r²SCAN+rVV10 single point with band energies, 6 runs (10 atoms, 120 k-points): from 5 s (bands at 42 k-points) to 27 s (bands at 256 k-points) on 16 vCPUs, summing to 1.8 min.", "BoltzTraP2, band interpolation and Boltzmann transport (10 atoms, 4 bands, 727 irreducible k-points): 21 s on 4 vCPUs (Intel Xeon).", "Together these used 30 vCPU-minutes."]}}